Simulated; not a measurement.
{"what": "Modifying a surface, as before an etch: added H, on bare Ag(111)", "coverage": "18 H atoms in the cell, which is 20.8 per nm², or 3/2 for each (1×1) cell of the unreconstructed face", "series": "The coverage changes, through 1, 3, 4, 6, 9, 12, 18 and 24 in the cell.", "method": "Plane-wave PAW DFT in our DFT code, with a smooth cutoff centred on 570 eV, a shifted 4×4 mesh, a dipole correction, and Gaussian smearing of 0.2 eV, extrapolated to zero. Slabs and gases were relaxed in r²SCAN+rVV10. RPBE and rev-vdW-DF2 are single points on the r²SCAN+rVV10 structures and lattice, and of those only rev-vdW-DF2 has dispersion. The cell keeps the untreated lattice, so a modified layer can be strained. Energies have no zero-point, thermal or spin–orbit terms, and none is a barrier. Each slab's energy had a search for lower electronic states, spin-polarised ones included. Each gas is the lowest of a few shapes, in each functional's own lowest spin, which needn't be the measured ground state.", "starting_surface": "Ag₆₀, over 86.3 Å². The slab was cut from the bulk crystal, with 5 atomic layers. The lowest 2 are held at the bulk's places.", "search": "Basin hopping with short anneals, on the learned potentials PET-MAD-XS and PET-MAD-S (1.6), which have no spin, tried 22,536 structures, with the added atoms on the surface, in its bonds and beneath it. From the lowest, 400 more were tried on another learned potential. In at least one round the lowest there didn't count, as part of its layer had come off or stood too high. The lowest structures on like materials and with other added elements were also tried here, first on a learned potential. The surface's own atoms could move, but none was added or lost. A structure didn't count if a molecule had come off (but for a hydride that hydrogen bonds hold), if two like added atoms had bonded, if one lay among the held atoms, or if it stood over 6 Å above the starting top. DFT calculated 20 of them and relaxed 10, with PET-MAD-S choosing the optimiser's steps. DFT ranked them without spin, apart from the few that had a search for lower states. The lowest in this cell needn't be the real surface's form, nor one that it can reach.", "known_errors": "This kind's check against measurements passed for structures, and missed for energies and levels. In r²SCAN+rVV10, 25 bond lengths of adatoms on metals, Si and Ge were off by a mean 1.3% (0.03 Å), and the commonest site was right in all 30 layers, though for I on Ni(100) the lowest structure was a rebuilt one, and not the measured overlayer. It overbound H, O, Cl and I on metals by a mean 12% of the bond to the free atom (0.41 eV in 14 cases, against a mark of 8%), and by 28% in the four with a halogen. On those 14, rev-vdW-DF2 erred by 12% and RPBE by 5%. They take the lowest calculated coverage, which can be below the measured one. In r²SCAN+rVV10, eight changes of a work function, ionisation energy or electron affinity were off by a mean 38% (0.51 eV, against a mark of 25%), and 11 of 12 measured signs were right. The largest error was 87% (2.6 eV), for O on diamond, where the search found a rebuilt layer that the real surface needn't have. Against nine measured enthalpies of reactions among main-group gases, the bare electronic energies were off by a mean 2% (0.16 eV) in r²SCAN+rVV10, 8% in RPBE, 5% in rev-vdW-DF2 and 2% in HSE06. Against four of tungsten's fluorides, which also lack spin–orbit coupling, r²SCAN+rVV10 overbound by a mean 7% (0.9 eV). Removal energies haven't been checked against measurements, and aren't etch rates. They can jump by several eV between coverages, with how well the hole heals. Of about 1,600 whose remaining atoms another calculation also reached, a fifth were over 10% lower with the rest in its lowest known form. RPBE's removal energies can be far below the others'. In one test each on Si, TiN and HfO₂, relaxing the slabs in RPBE at its own volume raised them by 1, 5 and 19% (up to 0.65 eV), which closed under a fifth of that difference. A second search, twice as hard and from another seed, ended over 0.05 eV a cell above or below the first in 3 of 78 plain overlayers, and in 33 of 76 rebuilt layers. Those 33 differed by a median 3% of the mean reaction energy (0.04 eV), and four by over 10%. On the same structures and one k-point, VASP differed from our DFT code by a mean 0.7% in both 173 reaction energies (0.01 eV) and 100 removal energies (0.03 eV). Lower structures can still have been missed. A rebuilt layer's shift of levels depends on the structure that its search ended in, which all the methods share. In 76 such layers a second search moved it by a mean 22% (0.24 eV) in r²SCAN+rVV10, and by up to 2 eV, with a change of sign. It moved 78 plain overlayers' shifts by a mean 4%, and seven of those by 0.05 to 0.5 eV. ", "lowest_structure_in_r²SCAN+rVV10": "Back bonds broken in the cell: 21. Added atoms that lie beneath a neighbour: 8. Atoms other than H, N, O, S and halogens that lie over 1.2 Å from the starting places that they best match: 12 Ag (up to 2.0 Å). With so many moved, another matching of the atoms could give far fewer broken and new bonds. New bonds among the surface's own atoms: 7 Ag–Ag.", "reaction_energies_eV (negative is downhill)": [{"reaction": "1/2 H₂(g) → H(surface)", "mean_from_the_starting_surface": {"r²SCAN+rVV10": 0.28, "RPBE": 0.48, "rev-vdW-DF2": 0.36}, "methods_on_its_sign": "they agree", "mean_from_12_to_18_in_the_cell": {"r²SCAN+rVV10": 0.5, "RPBE": 0.56, "rev-vdW-DF2": 0.55}}, {"reaction": "H(g) → H(surface)", "mean_from_the_starting_surface": {"r²SCAN+rVV10": -2.05, "RPBE": -1.81, "rev-vdW-DF2": -2.07}, "methods_on_its_sign": "they agree"}], "taking_off_an_atom": {"about": "The energy to take one atom of the surface into the gas, alone or with ligands from within 5 Å. PET-MAD-S ranked up to 12 unlike atoms that have enough within that reach, mostly with only their own and the nearest others, and DFT relaxed what the easiest of those left behind. That had no further search, so each value is an upper bound on its reaction's energy in this cell. A lone atom was taken from a modified site. Bonds and moves are net changes, since a like atom can drop into the hole. Only these products were tried.", "from_this_surface": [{"leaves_as": "Ag(g)", "its_unpaired_electrons_in_r²SCAN+rVV10": 1, "energy_eV": {"r²SCAN+rVV10": 3.64, "RPBE": 2.22, "rev-vdW-DF2": 3.15}, "methods_on_the_sign": "they agree", "bonds_cut": {"Ag–Ag": 9, "Ag–H": 4}, "net_bonds_gained_by_the_rest": {"Ag–Ag": 1, "Ag–H": 4}, "atoms_tried": 9, "largest_move_of_the_rest_Å": 1.75}, {"leaves_as": "AgH(g)", "its_unpaired_electrons_in_r²SCAN+rVV10": 0, "energy_eV": {"r²SCAN+rVV10": 3.04, "RPBE": 1.73, "rev-vdW-DF2": 2.52}, "methods_on_the_sign": "they agree", "bonds_cut": {"Ag–Ag": 6, "Ag–H": 3}, "net_bonds_gained_by_the_rest": {"Ag–Ag": 3}, "its_ligands": "It had 1 of its 1 ligand already.", "atoms_tried": 12, "largest_move_of_the_rest_Å": 0.86}], "from_the_starting_surface": [{"leaves_as": "Ag(g)", "its_unpaired_electrons_in_r²SCAN+rVV10": 1, "energy_eV": {"r²SCAN+rVV10": 3.88, "RPBE": 2.57, "rev-vdW-DF2": 3.41}, "methods_on_the_sign": "they agree", "bonds_cut": {"Ag–Ag": 9}, "atoms_tried": 1, "largest_move_of_the_rest_Å": 0.06}]}, "the_modified_layer": {"about": "All in r²SCAN+rVV10, as means over each group. For the surface's own atoms, two numbers are the values before and after the modification. Bonds are judged by distance. A back bond joins two of the starting surface's atoms, other than H and terminal groups, and counts as broken once it's 25% longer or another atom has gone into it. ICOHP (more negative for a stronger covalent bond, and not a bond energy) and the bond order ICOBI come from our DFT code's own, still provisional projection, and compare only between bonds of the same elements. Bader's charges are left out where their basins are in doubt. Löwdin's depend on the projection, and show only trends.", "added_atoms": [{"atoms": "10 H, bonded to 3 Ag", "height_over_those_Å": 0.73, "Bader_charge_e": -0.23, "Löwdin_charge_e": -0.37, "H–Ag": {"length_Å": 1.867, "range_Å": [1.79, 1.96], "ICOHP_eV": -1.3, "ICOBI": 0.19}}, {"atoms": "6 H, bonded to 4 Ag, with at least one of those over 0.6 Å above it", "height_over_those_Å": 0.41, "Bader_charge_e": -0.23, "Löwdin_charge_e": -0.4, "H–Ag": {"length_Å": 1.988, "range_Å": [1.89, 2.23], "ICOHP_eV": -0.98, "ICOBI": 0.13}}, {"atoms": "2 H, bonded to 5 Ag, with at least one of those over 0.6 Å above it", "height_over_those_Å": 0.36, "Bader_charge_e": -0.24, "Löwdin_charge_e": -0.4, "H–Ag": {"length_Å": 2.092, "range_Å": [1.94, 2.32], "ICOHP_eV": -0.77, "ICOBI": 0.1}}], "lowest_and_highest_added_atom_over_the_starting_top_Å": [-1.39, 1.57], "mean_distance_to_the_nearest_like_added_atom_Å": {"H": 2.76}, "the_surface's_atoms": [{"atoms": "2 Ag, bonded to 1 H of the added atoms", "rise_Å": 0.02, "Bader_charge_e": [0.02, 0.04], "change_of_Löwdin_charge_e": 0.08, "back_bonds_an_atom": {"before": 12.0, "kept": 10.5, "broken": 1.5, "new": {"Ag": 1.0}}, "kept_back_bonds": {"to": "Ag", "length_Å": [2.88, 2.894], "ICOHP_eV": [-0.6, -0.58], "ICOBI": [0.083, 0.084]}}, {"atoms": "7 Ag, bonded to 2 H of the added atoms", "rise_Å": 0.29, "Bader_charge_e": [0.01, 0.16], "change_of_Löwdin_charge_e": 0.24, "back_bonds_an_atom": {"before": 11.1, "kept": 9.3, "broken": 1.9, "new": {"Ag": 0.4}}, "kept_back_bonds": {"to": "Ag", "length_Å": [2.881, 2.917], "ICOHP_eV": [-0.61, -0.52], "ICOBI": [0.088, 0.077]}}, {"atoms": "8 Ag, bonded to 3 H of the added atoms", "rise_Å": 0.49, "Bader_charge_e": [0.0, 0.21], "change_of_Löwdin_charge_e": 0.34, "back_bonds_an_atom": {"before": 10.5, "kept": 8.1, "broken": 2.4, "new": {"Ag": 0.2}}, "kept_back_bonds": {"to": "Ag", "length_Å": [2.881, 2.936], "ICOHP_eV": [-0.63, -0.48], "ICOBI": [0.093, 0.075]}}, {"atoms": "6 Ag, bonded to 4 H of the added atoms", "rise_Å": 0.16, "Bader_charge_e": [-0.02, 0.24], "change_of_Löwdin_charge_e": 0.44, "back_bonds_an_atom": {"before": 9.0, "kept": 8.0, "broken": 1.0, "new": {"Ag": 1.0}}, "kept_back_bonds": {"to": "Ag", "length_Å": [2.882, 2.976], "ICOHP_eV": [-0.63, -0.38], "ICOBI": [0.102, 0.061]}}], "broken_back_bonds_in_the_cell": 21}, "levels_eV": {"work_function_before_and_after": {"r²SCAN+rVV10": [4.5, 4.72], "RPBE": [4.26, 4.45], "rev-vdW-DF2": [4.74, 4.83]}, "its_change": {"r²SCAN+rVV10": 0.21, "RPBE": 0.19, "rev-vdW-DF2": 0.09}}, "other_structures": {"others_that_r²SCAN+rVV10_relaxed_to_within_0.01_to_0.2_eV_a_cell": 6}, "structure": {"about": "Relaxed in r²SCAN+rVV10, in Cartesian Å, and without its 36 deepest atoms.", "cell": [[9.985, 0.0, 0.0], [-4.993, 8.648, 0.0], [0.0, 0.0, 29.0]], "added": ["H 3.92 7.24 12.96", "H 4.23 4.16 12.96", "H 0.76 4.53 12.95", "H 1.84 0.28 12.91", "H 9.00 1.59 12.90", "H -3.12 5.62 12.90", "H -0.59 7.22 12.54", "H 4.16 1.49 12.31", "H 6.73 0.05 12.28", "H 6.69 2.96 12.25", "H -0.84 4.53 10.44", "H 1.77 5.79 10.43", "H 1.61 2.72 10.37", "H 4.26 4.13 10.11", "H 8.93 1.47 10.08", "H 4.11 7.18 10.06", "H -3.29 8.64 10.04", "H -3.30 5.72 10.01"], "others": ["Ag 5.03 5.83 12.64", "Ag 0.06 0.07 12.62", "Ag 2.51 4.42 12.54", "Ag -2.44 7.25 12.37", "Ag 0.06 2.95 12.33", "Ag 0.08 5.78 11.60", "Ag 4.93 2.99 11.57", "Ag 2.45 1.44 11.56", "Ag 7.60 1.53 11.55", "Ag 2.66 7.24 11.54", "Ag -2.52 4.46 11.52", "Ag 5.04 0.03 11.51", "Ag -4.16 7.20 9.17", "Ag 0.82 1.45 9.13", "Ag 0.84 4.32 9.12", "Ag 3.31 5.74 9.11", "Ag 5.81 1.43 9.09", "Ag 3.31 2.85 9.07", "Ag 0.83 7.22 9.07", "Ag -1.62 8.61 9.06", "Ag -1.64 5.77 9.05", "Ag 8.28 2.90 9.03", "Ag 8.31 0.01 9.02", "Ag 5.81 4.29 9.01"]}, "run_times": ["r²SCAN+rVV10 relaxation of the starting surface in our DFT code, with other functionals' single points (60 atoms): 1,035 s on 16 vCPUs (AMD EPYC).", "r²SCAN+rVV10 relaxations of a gas in our DFT code, with other functionals' single points, 4 runs (1 to 2 atoms): 29 to 164 s each on 8 vCPUs (AMD EPYC).", "r²SCAN+rVV10 relaxations with the treatment undone, in our DFT code (60 atoms): 52 s on 32 vCPUs (AMD EPYC).", "r²SCAN+rVV10 relaxations of the surfaces that products leave behind, in our DFT code, with other functionals' single points, 2 runs (59 to 76 atoms): 558 to 2,821 s each on 32 vCPUs (AMD EPYC, Intel Xeon 6975P-C).", "basin hopping on the learned potentials PET-MAD-XS and PET-MAD-S (1.6), 2 runs (78 atoms): 1,672 to 2,060 s each on 16 vCPUs (Intel Xeon).", "random changes to structures, with no calculation, 2 runs: 5 to 6 s each on 4 vCPUs (AMD EPYC).", "relaxations with a learned potential, and not DFT, 4 runs (78 atoms): 1 to 36 s each on one shared H100.", "r²SCAN+rVV10 relaxations of a coverage's candidates in our DFT code, with other functionals' single points (78 atoms): 2,150 s on 32 vCPUs (AMD EPYC)."]}